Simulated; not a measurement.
{"formula": "YSiO2N", "space_group": "C2/c", "property": "band gap", "method": {"name": "HSE06, without phonons or spin–orbit coupling, but for the values that name the coupling", "program": "dft"}, "notes": ["Coordinates of k are in the reciprocal axes of the conventional cell."], "values": {"band_gap_eV": 5.77, "gap_type": "indirect, but nearly direct", "valence_top_at": "zone-boundary point k = (0, 1, 0)", "conduction_bottom_at": "Γ", "least_direct_gap_eV": 5.78, "least_direct_gap_at": "Γ", "band_gap_with_spin_orbit_eV": 5.77}, "structure": {"cell": {"a": 7.03, "b": 12.197, "c": 18.19, "beta": 90.86}, "sites": [["Y", "4a", 0, 0, 0], ["Y", "4e", 0, 0.0084, 0.25], ["Y", "4e", 0, 0.3186, 0.25], ["Y", "4e", 0, 0.6551, 0.25], ["Y", "8f", 0.0196, 0.3344, 0.5006], ["Si", "8f", 0.0798, 0.1722, 0.6288], ["Si", "8f", 0.205, 0.2106, 0.1211], ["Si", "8f", 0.2161, 0.4562, 0.125], ["O", "8f", 0.1383, 0.1535, 0.1982], ["O", "8f", 0.1435, 0.1555, 0.042], ["O", "8f", 0.1641, 0.4841, 0.7028], ["O", "8f", 0.1663, 0.483, 0.5465], ["O", "8f", 0.1942, 0.1769, 0.708], ["O", "8f", 0.1966, 0.175, 0.5516], ["N", "8f", 0.0421, 0.0524, 0.8732], ["N", "8f", 0.0538, 0.2888, 0.8746], ["N", "8f", 0.0966, 0.3355, 0.123]], "relaxed_in": "r²SCAN", "starting_structure": "a measured one from the Crystallography Open Database"}, "ground_state": {"method": "r²SCAN", "program": "dft", "energy_above_hull_meV_per_atom": 0, "band_gap_eV": 4.79, "magnetic_order": "none"}, "notes_on_the_results": {"notes": ["Spin–orbit coupling doesn't change the gap in r²SCAN on this structure, and so is taken not to change HSE06's."], "on_the_method": {"known_error": "In our tests on crystals other than halides to which it gave 4 to 6 eV, HSE06 missed 14 measured band gaps by 0.4 eV on average, nearly always too narrow, and 28 edges of absorption by as much, either way."}}, "run_times": {"this_property": ["HSE06 single point with band energies (60 atoms, 9 k-points, bands at 6 k-points): 99 s on 16 vCPUs (AMD EPYC).", "r²SCAN+SOC single point with band energies (60 atoms, 12 k-points, with a search for the band edges over many further k-points): 53 s on 16 vCPUs (AMD EPYC).", "Together these used 41 vCPU-minutes.", "Of these, the runs added for a study of the band edges with spin–orbit coupling (methods run: r²SCAN+SOC) used 14 vCPU-minutes.", "A calculation may also rest on runs that weren't added for it."]}}